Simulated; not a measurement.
{"reaction": "[AlH2Et]2 → 2 AlH2Et", "what": "Splitting the dimer of ethyldihydridoaluminium, in the gas", "ligands": {"Et": "ethyl"}, "about": "Each species is calculated as one uncharged molecule in vacuum, in its lowest form found, whatever its form in a real solid, liquid or vapour. Molecules are chosen to fill series, and some have never been made.", "series": ["Splitting the dimer of MH2Et, in the gas", "Splitting the dimer of AlEtZ2, in the gas", "Splitting the dimer of AlH2Z, in the gas"], "method": {"program": "The DFT code, in Gaussian basis sets, with all electrons and scalar relativity (X2C).", "structures": "Shapes, conformers and spins were searched with the learned potential OrbMol-v2. The lowest few of each spin were then relaxed in PBE0-D3(BJ), which also gave the harmonic vibrations. That used x2c-TZVPPall on C and H, and the energies' basis on other atoms.", "energies": "Single points on those structures, each with a search for lower electronic states, in x2c-TZVPPall (quadruple zeta from K on) with added diffuse functions, and with no counterpoise correction. Open shells are unrestricted, and so is a singlet where that lowers it. Each species has the spin that is lowest in ωB97M-V, which is the main method. ωB97M(2) is a double hybrid.", "CCSD(T)": "On restricted Hartree–Fock orbitals, in x2c-TZVPPall, plus MP2's change on going to x2c-QZVPPall with added diffuse functions. Hf to Hg instead have cc-pwCVTZ-PP and cc-pwCVQZ-PP, with core potentials. The valence is correlated, with any shells just under it, and the rest is frozen. It isn't extrapolated to a complete basis.", "thermal_terms": "An ideal gas at 1 bar, of rigid rotors with PBE0-D3(BJ)'s unscaled harmonic vibrations. The entropy of modes under about 100 cm⁻¹ is damped by Grimme's formula. Only one conformer counts, so entropies and free energies of floppy molecules are rough. All the methods share these terms, and the spin–orbit shift.", "charges_and_bond_orders": "Intrinsic charges and spin populations come from the DFT code's own form of intrinsic atomic orbitals, and bond orders are Wiberg–Mayer indices in similar orbitals.", "spin_orbit_coupling": "Only degenerate radicals' first-order lowering is counted, from their PBE0 orbitals, or for a free atom from the DFT code's built-in PBE atom."}, "check_against_measurements": "This reaction counts as unchecked, as the check had too few cases like it. On 20 measured enthalpies of splitting dimers (halides of Li, Na, K, Al, Ga, In, Sn and Fe, and Al2Me6), ωB97M-V is off by a mean of 5 kJ/mol (3.1%), and passes the marks that were set beforehand.", "check_of_the_search": "Of 139 random reactions that were searched again, with 2.5 times the effort and other random starts, 0 of 263 species and 2 of 32 saddles came out over 4 kJ/mol lower. The largest fall in a barrier was 41 kJ/mol (13%). The reaction enthalpies moved by a mean of 0.1 kJ/mol (0.04%). That leaves out 1 whose repeat hadn't ended.", "products_less_reactants": {"enthalpy_at_298_K_kJ_per_mol": {"ωB97M-V": 142.8, "PBE0-D3(BJ)": 157.2, "r²SCAN-D4": 159.5, "ωB97M(2)": 143.9, "CCSD(T)": 147.3}, "agreement": "The 5 values agree on its sign. They span 17 kJ/mol, or 12% of ωB97M-V's.", "its_parts_kJ_per_mol": {"ωB97M-V electronic energy": 155.4, "spin–orbit shift": 0.0, "PBE0-D3(BJ) zero-point energy": -15.6, "heating to 298 K": 3.1}, "PBE0-D3(BJ)_entropy_at_298_K_J_per_mol_K": 190, "ωB97M-V_Gibbs_energy_at_1_bar_kJ_per_mol": {"298 K": 86, "500 K": 45, "700 K": 5}, "D3(BJ)_dispersion's_part_of_PBE0's_value_kJ_per_mol": 12.4}, "ceilings_on_the_rate": {"method": "A rough ceiling, as no path was searched: the equilibrium constant, times the rate at which the two products would rejoin if every collision of hard spheres 5 Å across did so, and at most kT/h. A barrier to rejoining, a change of spin or the need to line up makes the real rate lower, perhaps by powers of ten. It's the forward rate alone, in the high-pressure limit, so a small molecule at a reactor's pressure can be far slower, and a surface far faster. The rates aren't checked against measurements, and an error of 10 kJ/mol changes one 8-fold at 300 °C. The methods share their entropies, whose error can be tenfold too, and isn't in the spread.", "200 °C": {"log10_of_the_rate_per_s": {"ωB97M-V": 3.9, "PBE0-D3(BJ)": 2.3, "r²SCAN-D4": 2.1, "ωB97M(2)": 3.8, "CCSD(T)": 3.4}, "spread_across_methods_in_powers_of_ten": 1.8, "in_ωB97M-V": {"set_by": "the products' parting", "ΔH_kJ_per_mol": 142, "log10_of_the_prefactor_of_exp(−ΔH/RT)_per_s": 19.7}}, "300 °C": {"log10_of_the_rate_per_s": {"ωB97M-V": 6.7, "PBE0-D3(BJ)": 5.4, "r²SCAN-D4": 5.2, "ωB97M(2)": 6.6, "CCSD(T)": 6.3}, "spread_across_methods_in_powers_of_ten": 1.5, "in_ωB97M-V": {"set_by": "the products' parting", "ΔH_kJ_per_mol": 142, "log10_of_the_prefactor_of_exp(−ΔH/RT)_per_s": 19.6}}, "400 °C": {"log10_of_the_rate_per_s": {"ωB97M-V": 8.7, "PBE0-D3(BJ)": 7.6, "r²SCAN-D4": 7.4, "ωB97M(2)": 8.6, "CCSD(T)": 8.3}, "spread_across_methods_in_powers_of_ten": 1.3, "in_ωB97M-V": {"set_by": "the products' parting", "ΔH_kJ_per_mol": 141, "log10_of_the_prefactor_of_exp(−ΔH/RT)_per_s": 19.6}}}, "species": [{"species": "[AlH2Et]2", "name": "ethyldihydridoaluminium dimer", "formula": "C4H14Al2", "spin": "singlet", "starts_relaxed": {"by the learned potential": 64, "by DFT, until clearly higher": 3}, "in_PBE0-D3(BJ)": {"bonds_to_the_centre": [{"ligand": "H", "count": 2, "binds": "bridging", "distances_Å": {"Al–H": [1.745, 1.746]}, "sum_of_those_bonds'_orders": 0.89, "ligand's_intrinsic_charge_e": -0.22}, {"ligand": "H", "count": 2, "distances_Å": {"Al–H": 1.581}, "bond_order": 0.93, "relaxed_force_constant_N_per_m": 213, "ligand's_intrinsic_charge_e": -0.21}, {"ligand": "Et", "count": 2, "distances_Å": {"Al–C": 1.955}, "bond_order": 0.86, "relaxed_force_constant_N_per_m": 225, "ligand's_intrinsic_charge_e": -0.33}], "angles_degrees": {"C–Al–H": [110, 128], "H–Al–H": [83, 108]}, "distance_between_the_centres_Å": 2.612, "bond_order_between_the_centres": 0.33, "centre's_charge_e": {"intrinsic": 0.76, "Bader": 2.26}, "dipole_moment_D": 0.0, "highest_filled_level_eV": -7.53, "orbital_gap_eV": 7.01, "zero_point_energy_kJ_per_mol": 419.7, "entropy_at_298_K_J_per_mol_K": 419, "strongest_harmonic_infrared_bands_[cm⁻¹,km/mol]": [[506, 237], [814, 340], [1280, 241], [1449, 729], [1930, 333]], "atoms_Å": "Al 0.000 0.000 0.000; H -0.622 -0.661 1.491; H 1.354 0.752 0.318; C -1.773 -1.811 -1.526; C -0.367 -1.215 -1.488; H -2.539 -1.036 -1.593; H -1.990 -2.391 -0.626; H -1.911 -2.478 -2.382; H 0.384 -2.013 -1.457; H -0.160 -0.670 -2.417; Al -1.936 0.471 1.689; H -1.314 1.134 0.198; H -3.291 -0.280 1.370; C -0.155 2.266 3.227; C -1.567 1.684 3.179; H 0.603 1.483 3.301; H 0.076 2.842 2.328; H -0.016 2.933 4.083; H -2.308 2.491 3.141; H -1.786 1.144 4.108"}}, {"species": "AlH2Et", "name": "ethyldihydridoaluminium", "formula": "C2H7Al", "spin": "singlet", "starts_relaxed": {"by the learned potential": 24, "by DFT, until clearly higher": 2}, "in_PBE0-D3(BJ)": {"bonds_to_the_centre": [{"ligand": "H", "count": 2, "distances_Å": {"Al–H": 1.591}, "bond_order": 0.92, "relaxed_force_constant_N_per_m": 205, "ligand's_intrinsic_charge_e": -0.24}, {"ligand": "Et", "count": 1, "distances_Å": {"Al–C": 1.957}, "bond_order": 0.84, "relaxed_force_constant_N_per_m": 224, "ligand's_intrinsic_charge_e": -0.37}], "angles_degrees": {"C–Al–H": [120, 121], "H–Al–H": [119]}, "centre's_charge_e": {"intrinsic": 0.84, "Bader": 2.24}, "dipole_moment_D": 0.78, "highest_filled_level_eV": -7.54, "orbital_gap_eV": 6.2, "zero_point_energy_kJ_per_mol": 202.0, "entropy_at_298_K_J_per_mol_K": 305, "strongest_harmonic_infrared_bands_[cm⁻¹,km/mol]": [[495, 58], [665, 187], [788, 290], [1898, 431], [3036, 51]], "atoms_Å": "Al 0.000 0.000 0.000; H -0.841 1.291 0.396; H -0.509 -0.923 -1.191; C 2.067 0.482 2.084; C 1.643 -0.459 0.958; H 2.235 1.498 1.719; H 1.302 0.552 2.860; H 2.991 0.157 2.570; H 1.523 -1.482 1.339; H 2.444 -0.548 0.212"}}], "notes_on_the_results": {"remarks": ["The dimer is bridged by 2 H."]}, "run_times": ["search over shapes, conformers and spins, with the learned potential OrbMol-v2, 2 runs (10 to 20 atoms): 22 to 234 s each on 4 vCPUs (AMD EPYC, Intel Xeon).", "PBE0-D3(BJ) relaxations and vibrations, in the DFT code (20 atoms): 159 s on 8 vCPUs (AMD EPYC).", "single points in four functionals, with PBE0's charges and bond orders, in the DFT code (20 atoms): 81 s on 8 vCPUs (AMD EPYC).", "PBE0-D3(BJ) relaxations and vibrations, in the DFT code (10 atoms): 83 s on 4 vCPUs (AMD EPYC).", "single points in four functionals, with PBE0's charges and bond orders, in the DFT code (10 atoms): 48 s on 4 vCPUs (AMD EPYC).", "CCSD(T) in a triple-zeta basis, and MP2 in a quadruple-zeta one, in the DFT code (20 atoms): 220 s on 16 vCPUs (Intel Xeon).", "CCSD(T) in a triple-zeta basis, and MP2 in a quadruple-zeta one, in the DFT code (10 atoms): 18 s on 8 vCPUs (AMD EPYC)."]}